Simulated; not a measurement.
{"material": "amorphous SiO₂/largely crystalline HfO₂ with an oxide layer of 75% B and 25% Ce", "family": "dipole layers between amorphous silica and largely crystalline hafnia", "design": {"dopant": "B", "codopant": "Ce", "share": 25}, "added_cations_1e14_per_cm2": {"B": 5.44, "Ce": 1.81}, "method": "Learned potentials made this structure. NEP89 quenched the two films, and PET-MAD relaxed them, and then, with every mass set to 25 u, melted the middle of the stack at 5000 K, held it at 3200 K for 4.5 ps, cooled it to 1400 K in 9 ps and then to 100 K, and relaxed it. r²SCAN at 500 eV (PAW, Γ point, dipole correction) then relaxed it for up to 12 steps, towards 0.12 eV/Å. Atoms tagged 0 stayed where the potentials put them, and those tagged 2 moved as one body. The undoped stacks' and crystalline oxides' values were calculated beforehand in the DFT code, with the same PAW files. A threshold shift is the vacuum step of a blank, which is the same stack with a layer of HfO₂, less this stack's.", "check_against_measurements": "This method missed its check: for six elements, differences between mean shifts were 0.32 V off, where 0.25 was allowed and predicting no change gives 0.44. That supports a large change's direction, and not its size. The other quantities are unchecked. No measured shift was compared for B. No measured shift was compared for Ce.", "limits": "There is no silicon channel, gate metal or fixed charge, and the layer was put at the interface by hand. The potentials have no explicit long-range electrostatics. PET-MAD's energies favour large dipoles more than r²SCAN's do, so it probably exaggerates differences between layers. The slab's free faces can set its gap. The melt's height is fixed by an assumed volume for each oxide, which the added thickness mostly repeats.", "note": "This is one small glass. Its step scatters from glass to glass by 0.6 to 1.2 V, depending on the layer, so only the mean of many is a prediction. A state's shares are as the DFT code divides it among the atoms, and another division would give other shares.", "zero_of_the_shifts": "The blank only adds HfO₂ to HfO₂, which should shift nothing, yet its vacuum step lies 0.26 ± 0.05 V from that of the stack with no layer, for an unknown cause. So the zero of these shifts is unsure by about that much, and those from the blank were mostly more negative than the measured ones.", "threshold_shift_of_all_cells_V": {"mean": -0.508, "standard_error": 0.073, "cells": 122, "mean_from_the_stack_with_no_layer": -0.241}, "r2SCAN": {"vacuum_step_hafnia_less_silica_eV": -1.505, "slab_gap_eV": 0.835, "highest_filled_state_shares": {"Si": 0.0, "O": 0.96, "Hf": 0.04, "Ce": 0.0, "B": 0.0}, "lowest_empty_state_shares": {"Si": 0.0, "O": 0.06, "Hf": 0.0, "Ce": 0.94, "B": 0.0}, "threshold_shift_V": -0.412, "largest_force_left_eV_per_angstrom": 0.511, "dopants": {"B": {"effective_coordination_number": 2.96, "oxygen_bond_angstrom": 1.366, "share_of_its_oxygens_on_Si": 0.31, "share_of_its_oxygens_on_Hf": 0.62}, "Ce": {"effective_coordination_number": 4.95, "oxygen_bond_angstrom": 2.228, "share_of_its_oxygens_on_Si": 0.27, "share_of_its_oxygens_on_Hf": 0.73}}, "Si_O_Si_bridges": 44, "oxygens_on_one_Si": 9, "O_O_bonds": 0}, "structure_from_the_learned_potentials": {"cell_angstrom": [10.5, 10.5, 29.0], "elements": "Si Si O O Si O Si O O O O O Si O O O Si O O O O Si O O Si O O O O O Si O O O O O O Si O O Si O O O Si O O O O O O Si O Si O O O Si O Si Si O Si Si Si Si Si O Si O Si O O O O Hf O Hf O O Hf O O Hf Hf Hf O Hf Hf O Hf O O O O O O O O Hf Hf O O O Hf Hf O Hf O O O O O Hf O O Hf Hf O O O Hf O O O O O Hf O O O Hf Hf O O O O Hf Hf Hf O O O O O O O O Ce O B B O O O B Ce O B O O O B B O", "tags": "111011001010100101001111001110011000111011100111001000000111101000000110222122221111121121111222212122212212221121122211112111211122212211212121111111111111111111111", "positions_angstrom": [[9.396, 8.902, 13.081], [0.1, 3.973, 11.368], [9.602, 8.119, 9.878], [8.092, 8.083, 7.909], [0.02, 2.024, 9.048], [8.043, 8.477, 12.335], [3.524, 4.917, 7.934], [3.116, 3.634, 6.99], [3.626, 8.34, 10.415], [4.098, 6.416, 5.443], [3.558, 3.152, 11.438], [0.769, 2.7, 6.013], [10.232, 6.806, 15.459], [2.774, 8.664, 6.413], [2.64, 6.227, 7.576], [7.571, 1.55, 9.97], [5.498, 5.743, 6.075], [10.419, 2.618, 10.545], [1.29, 6.825, 5.487], [4.812, 10.078, 6.007], [3.723, 5.974, 11.643], [3.063, 4.641, 10.992], [0.111, 3.649, 12.983], [3.458, 0.542, 10.84], [6.309, 0.128, 6.201], [5.06, 5.32, 7.581], [5.479, 8.017, 12.064], [1.45, 4.761, 11.023], [3.473, 4.62, 9.461], [6.863, 2.955, 7.644], [2.055, 2.389, 6.97], [5.083, 2.021, 9.336], [3.17, 8.225, 13.066], [10.346, 6.828, 7.828], [1.585, 2.335, 8.528], [8.13, 5.674, 8.922], [1.467, 9.449, 9.881], [7.11, 2.395, 11.318], [5.691, 1.778, 11.812], [6.619, 6.899, 6.019], [10.4, 9.534, 10.217], [10.074, 0.438, 9.305], [7.171, 6.251, 11.419], [3.594, 10.123, 8.442], [2.75, 7.057, 6.182], [9.363, 4.958, 11.087], [6.943, 3.868, 10.607], [0.094, 3.444, 17.267], [6.418, 1.572, 5.442], [9.166, 7.465, 5.587], [10.265, 9.593, 11.86], [3.431, 10.082, 6.835], [10.021, 4.987, 6.076], [7.791, 7.989, 6.301], [2.642, 0.963, 6.472], [6.151, 4.342, 5.468], [6.517, 0.387, 7.786], [3.956, 7.58, 11.797], [10.0, 7.675, 13.992], [3.041, 9.759, 9.914], [4.394, 1.873, 10.824], [9.66, 3.036, 7.997], [7.871, 5.165, 10.489], [9.029, 7.041, 8.748], [10.364, 6.546, 6.217], [6.956, 3.012, 6.011], [6.589, 1.735, 8.671], [8.534, 3.008, 5.614], [9.867, 3.431, 6.422], [8.034, 2.552, 12.626], [6.881, 7.4, 12.518], [7.341, 9.453, 5.748], [6.082, 7.508, 23.552], [8.474, 9.256, 21.545], [3.274, 0.507, 23.5], [1.84, 7.608, 17.524], [5.753, 2.257, 21.741], [9.891, 0.503, 22.03], [6.082, 0.508, 23.553], [3.225, 9.258, 21.543], [2.394, 9.84, 19.717], [8.718, 1.405, 15.553], [2.669, 3.99, 15.643], [3.789, 2.174, 19.032], [1.741, 4.591, 17.271], [7.226, 9.256, 23.13], [3.463, 9.057, 18.139], [7.352, 0.946, 17.306], [4.64, 7.507, 22.026], [5.85, 7.314, 17.438], [5.528, 8.961, 18.653], [2.166, 3.484, 18.866], [4.352, 8.237, 15.202], [5.753, 5.756, 21.74], [3.224, 2.258, 21.543], [0.832, 0.504, 23.556], [3.224, 5.76, 21.543], [4.057, 5.575, 14.533], [8.522, 4.008, 23.504], [9.245, 5.824, 18.597], [1.978, 5.754, 23.131], [6.082, 4.008, 23.554], [0.503, 9.256, 21.743], [6.666, 2.655, 16.174], [7.227, 5.756, 23.131], [1.977, 2.255, 23.13], [9.137, 6.287, 16.627], [7.227, 2.256, 23.131], [0.832, 4.005, 23.558], [3.273, 4.007, 23.499], [5.336, 4.655, 16.908], [4.936, 7.441, 19.881], [8.474, 2.258, 21.546], [5.495, 6.503, 15.479], [9.967, 0.574, 19.944], [3.274, 7.507, 23.502], [9.89, 7.505, 22.031], [4.641, 4.008, 22.026], [4.327, 0.303, 19.872], [9.731, 4.027, 19.857], [5.971, 1.944, 18.632], [5.11, 5.755, 18.71], [0.502, 5.755, 21.744], [10.48, 8.347, 16.327], [3.6, 1.525, 17.172], [9.209, 7.473, 19.656], [0.501, 2.255, 21.746], [3.842, 10.333, 16.238], [4.807, 3.979, 19.802], [0.737, 6.075, 18.402], [0.834, 7.505, 23.555], [1.979, 9.254, 23.13], [9.89, 4.004, 22.031], [7.136, 9.941, 19.193], [8.523, 7.507, 23.505], [8.523, 0.505, 23.503], [7.22, 5.18, 18.844], [9.11, 9.444, 19.183], [4.642, 0.508, 22.028], [0.165, 2.436, 18.981], [5.752, 9.258, 21.74], [5.733, 10.146, 16.917], [8.474, 5.759, 21.546], [3.279, 6.13, 17.839], [10.115, 5.226, 14.569], [0.918, 8.798, 18.909], [6.767, 6.99, 14.062], [8.83, 10.086, 17.377], [8.443, 3.348, 14.554], [1.904, 5.045, 13.683], [9.45, 0.342, 15.079], [2.902, 4.886, 14.65], [1.302, 6.392, 15.936], [2.02, 9.32, 16.213], [6.793, 4.702, 15.138], [0.694, 9.458, 15.948], [7.22, 3.185, 19.725], [1.869, 1.124, 19.273], [0.607, 4.685, 13.793], [8.93, 10.102, 14.08], [8.57, 2.152, 18.424], [0.247, 0.145, 15.49], [3.773, 8.894, 14.111], [6.208, 3.93, 16.145], [3.748, 10.257, 14.257]]}, "structure_after_r2SCAN": {"cell_angstrom": [10.5, 10.5, 29.0], "elements": "Si Si O O Si O Si O O O O O Si O O O Si O O O O Si O O Si O O O O O Si O O O O O O Si O O Si O O O Si O O O O O O Si O Si O O O Si O Si Si O Si Si Si Si Si O Si O Si O O O O Hf O Hf O O Hf O O Hf Hf Hf O Hf Hf O Hf O O O O O O O O Hf Hf O O O Hf Hf O Hf O O O O O Hf O O Hf Hf O O O Hf O O O O O Hf O O O Hf Hf O O O O Hf Hf Hf O O O O O O O O Ce O B B O O O B Ce O B O O O B B O", "tags": "111011001010100101001111001110011000111011100111001000000111101000000110222122221111121121111222212122212212221121122211112111211122212211212121111111111111111111111", "positions_angstrom": [[9.498, 8.92, 12.946], [0.205, 3.946, 11.276], [9.634, 8.133, 9.848], [8.092, 8.083, 7.909], [0.021, 2.01, 9.011], [8.188, 8.43, 12.175], [3.524, 4.917, 7.934], [3.116, 3.634, 6.99], [3.513, 8.354, 10.4], [4.098, 6.416, 5.443], [3.614, 3.158, 11.463], [0.769, 2.7, 6.013], [10.687, 6.995, 15.25], [2.774, 8.664, 6.413], [2.64, 6.227, 7.576], [7.597, 1.535, 9.95], [5.498, 5.743, 6.075], [10.492, 2.555, 10.535], [1.29, 6.825, 5.487], [4.812, 10.078, 6.007], [3.803, 5.993, 11.574], [3.139, 4.642, 10.977], [0.29, 3.673, 12.908], [3.49, 0.542, 10.862], [6.309, 0.128, 6.201], [5.06, 5.32, 7.581], [5.658, 7.957, 11.591], [1.521, 4.772, 10.93], [3.546, 4.565, 9.447], [6.863, 2.955, 7.644], [2.055, 2.389, 6.97], [5.102, 2.016, 9.358], [3.513, 8.226, 13.06], [10.346, 6.828, 7.828], [1.585, 2.335, 8.528], [8.13, 5.674, 8.922], [1.452, 9.561, 9.78], [7.151, 2.397, 11.276], [5.751, 1.791, 11.825], [6.619, 6.899, 6.019], [10.392, 9.579, 10.12], [10.011, 0.447, 9.201], [7.347, 6.072, 11.662], [3.594, 10.123, 8.442], [2.75, 7.057, 6.182], [9.449, 4.894, 11.002], [6.97, 3.859, 10.554], [0.663, 3.754, 17.119], [6.418, 1.572, 5.442], [9.166, 7.465, 5.587], [10.312, 9.702, 11.762], [3.431, 10.082, 6.835], [10.021, 4.987, 6.076], [7.791, 7.989, 6.301], [2.642, 0.963, 6.472], [6.151, 4.342, 5.468], [6.517, 0.387, 7.786], [4.095, 7.587, 11.677], [10.229, 7.724, 13.795], [3.023, 9.799, 9.903], [4.434, 1.87, 10.85], [9.66, 3.036, 7.997], [7.928, 5.136, 10.495], [9.029, 7.041, 8.748], [10.364, 6.546, 6.217], [6.956, 3.012, 6.011], [6.589, 1.735, 8.671], [8.534, 3.008, 5.614], [9.867, 3.431, 6.422], [8.153, 2.597, 12.532], [6.951, 7.452, 12.394], [7.341, 9.453, 5.748], [6.67, 7.847, 23.321], [9.062, 9.596, 21.314], [3.862, 0.846, 23.268], [2.424, 8.001, 17.083], [6.341, 2.597, 21.51], [10.479, 0.843, 21.799], [6.67, 0.847, 23.321], [3.813, 9.598, 21.312], [2.942, 10.121, 19.484], [9.005, 1.533, 15.211], [3.118, 4.104, 15.519], [4.37, 2.486, 18.843], [2.307, 4.913, 17.124], [7.814, 9.596, 22.898], [4.004, 9.415, 17.866], [7.964, 1.17, 17.123], [5.228, 7.847, 21.794], [6.338, 7.649, 17.264], [6.078, 9.326, 18.431], [2.743, 3.808, 18.716], [4.198, 8.358, 15.377], [6.341, 6.096, 21.509], [3.812, 2.598, 21.312], [1.42, 0.843, 23.324], [3.812, 6.1, 21.312], [4.332, 5.728, 14.333], [9.11, 4.348, 23.273], [9.868, 6.142, 18.446], [2.566, 6.094, 22.899], [6.67, 4.348, 23.323], [1.091, 9.595, 21.511], [7.377, 3.098, 16.145], [7.815, 6.096, 22.9], [2.565, 2.594, 22.899], [9.65, 6.606, 16.488], [7.815, 2.596, 22.9], [1.42, 4.345, 23.327], [3.861, 4.346, 23.267], [5.871, 4.965, 16.77], [5.439, 7.825, 19.672], [9.062, 2.598, 21.315], [5.57, 6.734, 15.46], [10.577, 0.879, 19.725], [3.862, 7.847, 23.27], [10.478, 7.844, 21.8], [5.229, 4.348, 21.795], [4.914, 0.573, 19.624], [10.318, 4.368, 19.633], [6.556, 2.206, 18.456], [5.683, 6.12, 18.59], [1.09, 6.095, 21.512], [11.122, 8.61, 15.961], [4.215, 1.906, 16.976], [9.84, 7.792, 19.49], [1.09, 2.595, 21.514], [4.283, 10.671, 16.1], [5.394, 4.296, 19.583], [1.347, 6.474, 18.126], [1.422, 7.844, 23.324], [2.567, 9.593, 22.898], [10.478, 4.344, 21.8], [7.788, 10.215, 18.835], [9.111, 7.847, 23.274], [9.111, 0.845, 23.272], [7.78, 5.542, 18.67], [9.805, 9.737, 18.933], [5.23, 0.848, 21.796], [0.77, 2.74, 18.803], [6.34, 9.597, 21.508], [6.242, 10.477, 16.673], [9.062, 6.099, 21.314], [3.907, 6.454, 17.459], [10.495, 5.329, 14.453], [1.498, 9.097, 18.612], [6.62, 7.42, 13.968], [9.574, 10.431, 17.133], [8.754, 3.558, 14.323], [2.229, 4.916, 13.508], [9.664, 0.426, 14.706], [3.247, 4.944, 14.474], [1.774, 6.581, 15.636], [2.3, 10.085, 16.189], [7.166, 4.98, 14.856], [1.084, 9.88, 15.648], [7.796, 3.495, 19.474], [2.473, 1.421, 19.062], [0.918, 4.697, 13.672], [8.95, 10.036, 14.004], [9.156, 2.419, 18.236], [0.522, 0.312, 14.86], [3.978, 8.977, 14.101], [6.762, 4.299, 15.994], [4.193, 10.306, 14.119]]}, "run_times": ["melt and quench of 2 cells with the learned potential PET-MAD, 64 runs (165 atoms): 2,127 to 4,550 s each on 4 vCPUs (AMD EPYC, Intel Xeon).", "r²SCAN relaxation, 126 runs (165 atoms): 375 to 9,217 s each on 16 vCPUs (AMD EPYC, Intel Xeon).", "HSE06 single point, 3 runs (165 atoms): 893 to 955 s each on 16 vCPUs (Intel Xeon).", "r²SCAN relaxation, with no result as it passed its time limit: 21,604 s on 16 vCPUs (Intel Xeon)."]}